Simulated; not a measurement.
{"formula": "La6In5Sb", "space_group": "Immm", "property": "optical response and colour of a metal", "method": {"name": "r²SCAN", "program": "dft", "known_error": "In our tests on 21 metals, its reflectance near 633 nm missed the measured one by 4 percentage points in the median, but by 19 to 28 in copper, TiN and AuAl₂, and in an earlier test by 38 in VN."}, "notes": ["The spectrum is that of independent particles, without local fields or spin–orbit coupling. The free electrons' damping isn't calculated, but taken as 0.1 eV. The transitions between bands are smeared by 0.1 eV, and their lifetimes, which would smooth peaks and dips, are left out.", "A reflectance is a flat surface's at normal incidence, and the colour is that of its mirror reflection in daylight. They and ε are means over polarisations. The film is free-standing and has that mean ε, and the sunlight is AM1.5G. The sphere is far smaller than the wavelength, and a value for a range is a mean over photon energy.", "r²SCAN misplaces the f levels of La, so the transitions from or to them are unreliable.", "The lowest plasmon is taken as the first energy at which ε₁ rises through zero with an ε₂ under 2, or under 5 if that zero is sharp. The strongest peak of energy loss can lie far higher. Over 8 eV ε₁ often grazes zero, so the plasmon can be many eV wide, and another zero could have counted. Its energy hasn't been tested against measurement."], "values": {"unscreened_plasma_energy_of_free_electrons_eV": 3.07, "least_unscreened_plasma_energy_over_polarisations_eV": 2.82, "polarisation_of_plasmon_and_onset": "along c", "lowest_plasmon_eV": 11.84, "interband_onset_eV": null, "reflectance_percent": {"450 nm": 51, "550 nm": 59, "633 nm": 61, "650 nm": 60}, "permittivity_at_633_nm": {"ε1": -5.3, "ε2": 24}, "interband_ε2": {"0.5 eV": 52, "0.75 eV": 43, "1 eV": 31, "1.25 eV": 26, "1.5 eV": 23, "2 eV": 22, "3 eV": 11, "5 eV": 7.1}, "plasmonic_quality_−ε1/ε2_at_633_nm": 0.22, "colour_CIELAB": {"L*": 81, "a*": 0, "b*": 6, "C*": 6}, "sunlight_absorbed_by_an_opaque_piece_percent": 42, "daylight_through_a_10_nm_film_percent": 25, "width_of_hyperbolic_range_eV": 0.0, "absorption_of_a_small_sphere_in_water_um2_per_um3": {"400 to 700 nm": 19, "700 to 1350 nm": 5.4}, "mean_interband_ε2_from_800_to_2500_nm": 33}, "structure": {"cell": {"a": 5.233, "b": 8.888, "c": 15.827}, "sites": [["La", "4g", 0, 0.2578, 0], ["La", "8l", 0, 0.2441, 0.3371], ["In", "2b", 0, 0.5, 0.5], ["In", "4i", 0, 0, 0.1647], ["In", "4j", 0.5, 0, 0.317], ["Sb", "2c", 0.5, 0.5, 0]], "relaxed_in": "r²SCAN", "starting_structure": "a calculated one from the Alexandria database"}, "ground_state": {"method": "r²SCAN", "program": "dft", "energy_above_hull_meV_per_atom": 83, "magnetic_order": "none"}, "notes_on_the_results": {"notes": ["The free electrons' plasma energy is 3.07 eV (3.2 along a, 2.8 along b and 3.2 along c). The plasmon is given for light polarised along c, where the crystal conducts best. That polarisation's ε₁ first rises through zero at 1.42 eV, but with an ε₂ of 23 that is too damped to count as a plasmon. The lowest zero that is sharp, or has little loss, is the plasmon at 11.84 eV.", "For light polarised along c, the ε₂ of the transitions between bands is already over 1 at 0.3 eV, the lowest energy that is looked at, so no onset is given. A clear window, in which it stays under 1 just above the plasmon, is looked for only where the plasmon lies under 5 eV.", "At 633 nm, depending on the polarisation, it reflects 62% along a, 60% along b and 61% along c, a contrast of 2 points.", "The absorption of a small sphere of it in water has no strong, clear peak between 0.5 and 5 eV, but rises to 72 μm² per μm³ by 5 eV. The sphere's plasmon needs ε₁ near −3.5 and a small ε₂.", "From 4.09 eV to 4.97 eV, ε₁ is negative for one polarisation and positive for another, and that is the widest of several such stretches. But to count as hyperbolic it has to be larger in size than ε₂ in both, and no such range is 0.05 eV wide. Within that stretch it comes nearest at 4.32 eV, where ε is −2.5 + 8.7i along a, 1.1 + 6.5i along b and −2.7 + 7.6i along c."]}, "run_times": {"this_property": ["r²SCAN single point with independent-particle optics (12 atoms, 192 k-points, 96-point k-mesh for the optics, 246 bands, k·p interpolation between the k-points): 3.5 min on 4 vCPUs (AMD EPYC)."]}}